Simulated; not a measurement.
{"formula": "Sr2Au4Zn3Ga", "space_group": "P-4m2", "property": "orbital make-up of the electronic states", "method": {"name": "r²SCAN, with Löwdin's projections of the states", "program": "our DFT code", "known_error": "In our tests on 61 crystals, our DFT code and VASP agreed within 0.05 eV on a centre and 1 point on a share nine times in ten, but another choice of orbitals often changes a share by 10 to 60% of itself, and typically moves a centre by 0.1 eV, or by 0.3 for an early metal's d and 0.7 for a metal's p."}, "notes": ["Our DFT code projects the states on free atoms' orbitals, made orthogonal by Löwdin's method, and our own script averages over energy, so counts and shares are approximate.", "A shell's centre is the mean energy of the middle 80% of its filled states, over all its element's atoms, and its marks are the means around their 10% and 90% points. Its count includes its share of the bonds, so a formally empty shell has one too.", "In our tests against measurement (in arXiv:1505.05245 and arXiv:2007.11150), r²SCAN put the d states of Zn and Cd 1.6 to 3.2 eV too high.", "Energies are from the Fermi level, and states are counted down to −12 eV, or −17 for Zn 3d, Ga 4s and Ga 4p. A shell may have gaps between its marks, so its centre is a mean and needn't be a level. Weight in a distant band can pull a mark far out, and the centre too.", "Densities of states are of both spins, and are converged to about 5%, except beside narrow peaks and in dips. Those at the Fermi level are averaged over about 0.1 eV, so beside a steep edge they take in its tail.", "The empty d shell of Sr is projected on for the shares, and not for the counts.", "The d shell of Sr is wide enough to take in part of the neighbours' states, so its weight at the Fermi level can be too high.", "These states are calculated without spin–orbit coupling, which would split Au 5d."], "caution": "Some of these results are doubtful; see the notes after them.", "structure": {"cell": {"a": 4.585, "c": 10.132}, "sites": [["Sr", "2g", 0, 0.5, 0.2462], ["Au", "1a", 0, 0, 0], ["Au", "1b", 0.5, 0.5, 0], ["Au", "2g", 0, 0.5, 0.6248], ["Zn", "1c", 0.5, 0.5, 0.5], ["Zn", "2g", 0, 0.5, 0.877], ["Ga", "1d", 0, 0, 0.5]], "relaxed_in": "r²SCAN", "starting_structure": "a calculated one from the Alexandria database"}, "values": {"filled_shells": {"Au 5d": {"electrons_per_atom": 9.8, "centre_eV": -4.88, "lower_mark_eV": -6.3, "upper_mark_eV": -3.9}, "Zn 3d": {"electrons_per_atom": 10.0, "centre_eV": -7.54, "lower_mark_eV": -7.7, "upper_mark_eV": -6.6}, "Ga 4s": {"electrons_per_atom": 1.6, "centre_eV": -6.24, "lower_mark_eV": -8.8, "upper_mark_eV": -1.9}, "Ga 4p": {"electrons_per_atom": 2.9, "centre_eV": -2.82, "lower_mark_eV": -6.4, "upper_mark_eV": -0.3}}, "states_at_the_fermi_level_per_eV_per_atom": 0.4, "mean_states_per_eV_per_atom_in_ranges_from_the_fermi_level": {"−1.5 to 0 eV": 0.33, "−0.3 to 0 eV": 0.38, "0 to 0.3 eV": 0.37, "0 to 1.5 eV": 0.41}, "shares_at_the_fermi_level_percent": {"Sr 4d": 27, "Ga 4p": 18, "Au 5d": 6, "Ga 4s": 1, "the rest": 47}, "states_at_the_fermi_level_per_eV_per_atom_of_its_element": {"Sr 4d": 0.54, "Au 5d": 0.063, "Zn 3d": 0.006, "Ga 4s": 0.036, "Ga 4p": 0.72}}, "ground_state": {"method": "r²SCAN", "program": "our DFT code", "energy_above_hull_meV_per_atom": 4, "magnetic_order": "none"}, "notes_on_the_results": {"notes": ["Within 1.5 eV of the Fermi level the density of states, per eV and atom and averaged over about 0.1 eV, is highest (0.48) at +0.45 eV. Within 1.5 eV of the Fermi level it is lowest (0.24) at −1.20 eV.", "The rest of the states lies in shells that aren't named, such as most elements' outer s, or in no orbital, as between the atoms. At the Fermi level it is so large that the named shells are a poor description. Most metals' empty p shells aren't projected on, so their neighbours' counts and shares take in part of that weight."]}, "run_times": {"this_property": ["Our DFT code, r²SCAN single point with density of states, 2 runs (10 atoms, 256 k-points, 1,372-point k-mesh for the density of states): 41 to 43 s each on 16 vCPUs (AMD EPYC).", "Of these, the runs added for the analysis of the shells (methods run: r²SCAN) used 11 vCPU-minutes.", "Of these, the runs added for the analysis of the Fermi level (methods run: r²SCAN) used 11 vCPU-minutes.", "A calculation may also rest on runs that weren't added for it."]}}